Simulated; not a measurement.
{"formula": "SrCa2MnBr8", "space_group": "P2/m", "property": "magnetic ground state among collinear orders", "method": {"name": "r²SCAN+U+rVV10 (U = 1.7 eV on Mn)", "program": "dft", "known_error": "On oxides and halides with a U in our tests, it told rightly whether a magnet has a net moment or is an antiferromagnet in 158 of 184, missed measured ordered moments by 0.3 μB on average, and gave an order to 10 of 11 that really have none. Its competing phases and elements may have used any of our builds. Put on one zero, their energies agreed within 0.13 meV per atom in nine of ten, but about one magnetic run in fifty ended in another state."}, "notes": ["The moments are spins alone, and a site's is that within a sphere whose radius is about 0.4 of its atom's shortest bond.", "In our tests on five chlorides and bromides, the gap in r²SCAN with a U was up to 1.5 eV too narrow."], "caution": "Some of these results are doubtful; see the notes after them.", "values": {"magnetic_order": "antiferromagnetic", "kind_of_order_is_decided_in_this_method": false, "net_moment_μB_per_formula_unit": 0.0, "site_moments_μB": {"Mn": [4.57, -4.57]}, "list_of_orders": [{"order": "the ground state's order (spins opposed in all of the Mn–Mn pairs at 6.48 Å, none at 6.84 Å and all at 8.59 Å)", "energy_meV_per_magnetic_atom": -0.4}, {"order": "spins opposed in all of the Mn–Mn pairs at 6.48 Å, none at 6.84 Å and none at 8.59 Å", "energy_meV_per_magnetic_atom": -0.3}, {"order": "spins opposed in none of the Mn–Mn pairs at 6.48 Å, all at 6.84 Å and all at 8.59 Å", "energy_meV_per_magnetic_atom": -0.3}, {"order": "spins opposed in none of the Mn–Mn pairs at 6.48 Å, all at 6.84 Å and none at 8.59 Å", "energy_meV_per_magnetic_atom": -0.3}, {"order": "parallel spins", "energy_meV_per_magnetic_atom": 0}]}, "structure": {"cell": {"a": 6.477, "b": 8.588, "c": 6.841, "beta": 90.38}, "sites": [["Sr", "1a", 0, 0, 0], ["Ca", "2l", 0.5, 0.2606, 0.5], ["Mn", "1b", 0, 0.5, 0], ["Br", "2m", 0.2634, 0, 0.6417], ["Br", "2n", 0.2446, 0.5, 0.6691], ["Br", "4o", 0.2411, 0.276, 0.1537]], "relaxed_in": "r²SCAN+U+rVV10 (U = 1.7 eV on Mn)", "starting_structure": "a calculated one from the Alexandria database"}, "ground_state": {"method": "r²SCAN+U+rVV10", "program": "dft", "energy_above_hull_meV_per_atom": 39}, "notes_on_the_results": {"notes": ["By their coarse meshes of k-points, the list's energies can be several meV off.", "The lowest orders that were compared lie within 1 meV per magnetic atom of each other, so in this method the crystal would order only below about 10 K, if at all, unless other pairs of spins couple more strongly.", "The magnetic order is undecided, since the lowest states are too close to rank with confidence. One of them has a net moment of 5.0 μB per formula unit, and the values are for another. Spins are opposed in all of the Mn–Mn pairs at 6.48 Å and in none at 6.84 Å. The spins form alternating (110) layers, 5.2 Å apart. With its spins parallel, the net moment is 5.00 μB per formula unit, which counts the spin outside the spheres too.", "This is the lowest state found from eight collinear starts. The list's distances and energies, per Mn, are from rougher runs with fewer k-points, on the structure relaxed from parallel spins. With the full k-points, and relaxed only where that promised a gain, this state lies 0.4 meV per Mn below parallel spins. Relaxing this order promised next to no gain, so its structure is the one to which the parallel start relaxed. The gap depends on the order: in r²SCAN+U+rVV10 and on the same k-points, another state, with a net moment of 5.0 μB per formula unit, has a gap that is 0.19 eV narrower. The list leaves out further states, from −0.2 up."]}}